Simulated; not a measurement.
{"formula": "Ta3N5", "space_group": "Cmcm", "property": "relaxed structure and ground state", "method": {"name": "vdW-DF2", "program": "VASP 6.6.1", "in_general": "The crystal is relaxed with density functional theory in VASP, a plane-wave PAW code, using vdW-DF2, a nonlocal van der Waals functional, with spin. DFT starts from a learned potential's guess (PET-MAD or PET-OMat) where that lies near the starting structure, and from the starting structure too where the guess goes far. A few collinear magnetic orders are tried wherever a moment survives, and the relaxation keeps the starting symmetry unless such an order lowers it. All this is at 0 K, for perfectly ordered crystals, without zero-point energy, spin–orbit coupling or a Hubbard U. VASP gives the energies, forces and stresses, and our own optimiser moves the atoms and the cell, with the stress corrected for the finite cutoff."}, "structure": {"cell": {"a": 3.934, "b": 10.502, "c": 10.559}, "sites": [["Ta", "4c", 0, 0.1945, 0.25], ["Ta", "8f", 0, 0.1324, 0.5613], ["N", "4c", 0, 0.7619, 0.25], ["N", "8f", 0, 0.0471, 0.1179], ["N", "8f", 0, 0.3081, 0.0751]], "relaxed_in": "vdW-DF2", "starting_structure": "a measured one from the Crystallography Open Database", "before_relaxation": {"space_group": "Cmcm", "cell": {"a": 3.886, "b": 10.212, "c": 10.262}, "sites": [["Ta", "4c", 0, 0.1971, 0.25], ["Ta", "8f", 0, 0.1346, 0.5591], ["N", "4c", 0, 0.7632, 0.25], ["N", "8f", 0, 0.047, 0.1195], ["N", "8f", 0, 0.3086, 0.0738]]}}, "values": {"volume_Å3_per_atom": 13.63, "density_g_per_cm3": 9.33, "formation_energy_eV_per_atom": -1.165, "band_gap_eV": 1.34, "least_direct_gap_eV": 1.52, "magnetic_order": "none"}, "measured": ["Measured at 16 K: a = 3.886 Å, b = 10.212 Å and c = 10.262 Å (Acta Crystallographica C 47, 2291, 1991; COD 1005006). The relaxed volume is 7.1% larger. In the measured cell, the relaxed fractional coordinates put every atom within 0.04 Å of its measured place."], "notes_on_the_results": {"notes": ["Relaxed Ta₃N₅: space group Cmcm, 16 atoms in the primitive cell, 13.63 Å³ per atom, 9.33 g/cm³", "Neighbours: Ta1 has 6 N (2 at 2.08, 2 at 2.09 and 2 at 2.20 Å) and 6 Ta (4 at 3.34 and 2 at 3.35 Å). Ta2 has 6 N at 1.98 to 2.34 Å and 6 Ta at 3.07 to 3.41 Å. N1 has 4 Ta (2 at 2.09 and 2 at 2.28 Å). N2 has 3 Ta (1 at 1.98, 1 at 2.08 and 1 at 2.09 Å). N3 has 4 Ta (2 at 2.07, 1 at 2.20 and 1 at 2.34 Å).", "Formation energy: −1.165 eV per atom, from bcc Ta (space group Im-3m) and N₂ molecules.", "Magnetism: no moments survive from a start with parallel spins.", "Band gap (vdW-DF2): 1.34 eV, indirect, from a point near k = (0.29, 0, 0) to the zone-boundary point k = (0, 1, 0). The least direct gap is 1.52 eV, at a point near k = (0, 0.67, 0). Here k is in the reciprocal axes of the conventional cell."]}, "run_times": {"this_calculation": ["VASP, vdW-DF2 single point, 2 runs (16 atoms): 48 s (96 k-points) and 85 s (24 k-points, spin-polarised, light settings) on 32 vCPUs (AMD EPYC).", "The learned potential PET-OMat, finite-difference Hessian to precondition DFT's relaxation (16 atoms): 5 s on 4 vCPUs (AMD EPYC).", "VASP, vdW-DF2 relaxation (16 atoms, 24 k-points, 5 steps): 4.2 min on 32 vCPUs (AMD EPYC).", "VASP, vdW-DF2 single point with band energies (16 atoms, 48 k-points, bands at 117 k-points): 2.3 min on 32 vCPUs (Intel Xeon).", "Together these used 4.6 vCPU-hours."]}}